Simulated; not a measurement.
{"formula": "TaNiAs2", "space_group": "P-3m1", "property": "optical response and colour of a metal", "method": {"name": "r²SCAN", "program": "dft", "known_error": "In our tests on 21 metals, its reflectance near 633 nm missed the measured one by 4 percentage points in the median, but by 19 to 28 in copper, TiN and AuAl₂, and in an earlier test by 38 in VN."}, "notes": ["The spectrum is that of independent particles, without local fields or spin–orbit coupling. The free electrons' damping isn't calculated, but taken as 0.1 eV. The transitions between bands are smeared by 0.1 eV, and their lifetimes, which would smooth peaks and dips, are left out.", "A reflectance is a flat surface's at normal incidence, and the colour is that of its mirror reflection in daylight. They and ε are means over polarisations. The film is free-standing and has that mean ε, and the sunlight is AM1.5G. The sphere is far smaller than the wavelength, and a value for a range is a mean over photon energy.", "The lowest plasmon is taken as the first energy at which ε₁ rises through zero with an ε₂ under 2, or under 5 if that zero is sharp. The strongest peak of energy loss can lie far higher. Over 8 eV ε₁ often grazes zero, so the plasmon can be many eV wide, and another zero could have counted. Its energy hasn't been tested against measurement."], "structure": {"cell": {"a": 3.526, "c": 5.875}, "sites": [["Ta", "1a", 0, 0, 0], ["Ni", "1b", 0, 0, 0.5], ["As", "2d", "1/3", "2/3", 0.2817]], "relaxed_in": "r²SCAN", "starting_structure": "a calculated one from the Alexandria database"}, "values": {"unscreened_plasma_energy_of_free_electrons_eV": 5.12, "least_unscreened_plasma_energy_over_polarisations_eV": 4.8, "polarisation_of_plasmon_and_onset": "along c", "lowest_plasmon_eV": 21.33, "interband_onset_eV": null, "reflectance_percent": {"450 nm": 52, "550 nm": 55, "633 nm": 56, "650 nm": 55}, "permittivity_at_633_nm": {"ε1": 2.4, "ε2": 25}, "interband_ε2": {"0.5 eV": 20, "0.75 eV": 17, "1 eV": 25, "1.25 eV": 32, "1.5 eV": 24, "2 eV": 25, "3 eV": 14, "5 eV": 11}, "colour_CIELAB": {"L*": 79, "a*": 2, "b*": 3, "C*": 4}, "sunlight_absorbed_by_an_opaque_piece_percent": 43, "daylight_through_a_10_nm_film_percent": 22, "width_of_hyperbolic_range_eV": 0.0, "absorption_of_a_small_sphere_in_water_um2_per_um3": {"400 to 700 nm": 14, "700 to 1350 nm": 5.1}, "mean_interband_ε2_from_800_to_2500_nm": 24}, "ground_state": {"method": "r²SCAN", "program": "dft", "energy_above_hull_meV_per_atom": 25, "magnetic_order": "none"}, "notes_on_the_results": {"notes": ["The free electrons' plasma energy is 5.12 eV (4.8 across c and 5.7 along c). The plasmon is given for light polarised along c, where the crystal conducts best. That polarisation's ε₁ first rises through zero at 0.99 eV, but with an ε₂ of 23 that is too damped to count as a plasmon. The lowest zero that is sharp, or has little loss, is the plasmon at 21.33 eV.", "Up to 8 eV, the mean ε₂ of the transitions between bands has local peaks of 33 at 1.2 eV, 13 at 4.8 eV and 12 at 7.2 eV. For light polarised along c, the ε₂ of the transitions between bands is already over 1 at 0.3 eV, the lowest energy that is looked at, so no onset is given. A clear window, in which it stays under 1 just above the plasmon, is looked for only where the plasmon lies under 5 eV.", "Between 0.5 and 5 eV, a small sphere of it in water absorbs with its most prominent peak at 3.37 eV, where its cross-section for each volume is 31 μm² per μm³ and ε is −1.6 + 11i for the polarisation that absorbs most. By 5 eV that cross-section has risen further, to 45. The sphere's plasmon needs ε₁ near −3.5 and a small ε₂.", "From 3.22 eV to 3.55 eV, ε₁ is negative for one polarisation and positive for another, and that is the widest of several such stretches. But to count as hyperbolic it has to be larger in size than ε₂ in both, and no such range is 0.05 eV wide. Within that stretch it comes nearest at 3.38 eV, where ε is 1.4 + 9.9i across c and −1.5 + 11i along c."]}, "run_times": {"this_property": ["r²SCAN single point with independent-particle optics (4 atoms, 1,125 k-points, 61 bands, k·p interpolation between the k-points): 53 s on 4 vCPUs (AMD EPYC)."]}}